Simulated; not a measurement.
{"film": "amorphous In–Ga–Zn oxide (In:Ga:Zn = 5:1:6)", "defect": "one F in place of an O", "series": "F atoms in place of O in amorphous In–Ga–Zn oxide (In:Ga:Zn = 5:1:6), from site to site", "method": "Plane-wave PAW DFT in our DFT code, at the one k-point (¼, ¼, ¼) and at the film's own fixed lattice. r²SCAN found the structures, with the middle of a smooth cutoff at 330 eV in the searches and then at 540 eV. HSE06, DD-PBE0 and HISS are single points at those structures, at 510 eV. DD-PBE0 has 1/ε∞ = 0.256 of exact exchange, by the film's calculated ε∞, and HISS is a double range-separated hybrid. An even number of electrons was relaxed without spin, and then tested for a lower magnetic state in r²SCAN, but not in the hybrids. \"HSE06, relaxed\" is no single point, but has each structure converged again in HSE06. At each charge DFT relaxed starting structures about the site. Where a first round of those gave a form of the wanted sort, with an even number of electrons, a learned potential proposed more. The lowest form of that sort was taken, which needn't be the lowest in the cell. Where hops were searched, it then settled, step by step, into any lower minimum that it reaches with its charge kept, either over less than 0.2 eV or, if that minimum is no hop away, by a way no higher than its lowest hop. The film wasn't annealed about it. At +1 it's the ion F⁻ at the chosen O's site, or within 2.5 Å of it. At −1, r²SCAN searched for a form that traps two further electrons on metals, of which one lies within 4.2 Å of that site or of the ion. Where there is none, or the level (+1/−1) lies over the conduction edge, it's a shallow donor as far as this search shows, and any such trap is at most metastable. Its starts had the ion at or beside its site, so that form and level are for an ion that has had no time to diffuse away. Parting into a neutral vacancy and a distant ion is often lower, and is estimated apart, where both were calculated. That adds the vacancy's formation energy to that of the added ion that is its cell's lowest in r²SCAN, with no interaction or barrier. Charge 0 wasn't searched, since all three traps of one electron that we tested gave it to the band in a larger cell. A formation energy has the Fermi level at the same method's conduction edge, counts F from ½F₂ and O from ½O₂ at rest, and has Kumagai and Oba's correction for a charge's images. A level (q/q′) is the Fermi level at which those charges' lowest forms tie. Unless they say otherwise, levels are counted from the same method's conduction edge in the perfect cell, with its atoms at rest, so a positive one is in the band. The valence edge is that cell's highest filled level, and a level under it means that the holes would rather be in the band. Two charges' forms may lie at different places, and what is calculated from both then includes the energy of that move. The edges are from a 2×2×2 mesh through Γ. Electrons that spread over more than a quarter of the atoms are the band's, and give no value. Atoms' charges and spins, lengths and harmonic wavenumbers are r²SCAN's, the last with all but the defect's own atoms held. A free energy adds the ideal gases, those atoms' modes and an O₂'s spin states, less the chosen O's three modes for each O of the film that those atoms include or replace, and no other change in the film's vibrations or edges. To see whether the glass itself had relaxed, each of r²SCAN's forms was undone and relaxed, which can miss a gain. A form one hop away wasn't, and may include one. It's the end of a hop that was recorded, and others may end lower. In, Ga and Zn count as bonded to O, F or N within 2.65, 2.35 and 2.5 Å, and to Cl within 0.35 more. Two anions are bonded within 2.1 Å, or 2.3 with Cl. A metal's count of O leaves out an added O₂. Its bond to O is broken or made if it passes that length by 0.15 Å on both sides. Coordinates are in Å from the middle of the defect's anions, or from the O that has most of a lone hole, as are a form's distances to the chosen site and to other forms. The film's change leaves out any atom that is added or taken out, with its bonds.", "film's_making": "The film is modelled by 7 cubic, periodic and stoichiometric cells of 162 atoms, with no surface and no hydrogen of their own. A learned potential cooled each from a melt, at 10 K/ps from 1,900 to 700 K, at no pressure. 1 more of this film's cells was dropped for beginning to crystallise. r²SCAN relaxed the cells to zero pressure, though a cube keeps a shear stress of about 1 GPa, and aged them: it put a vacancy (neutral, and +2) or a proton at each O, or a hydride beside each metal atom, relaxed, undid that and relaxed again, and kept any form that was over 0.04 eV lower with no O–O or metal–metal bond. A wider search can still find lower ones. A sputtered or ALD film isn't made so, and its structure may differ.", "known_errors": "At 30 sites of ten such defects in three compositions, r²SCAN's search was repeated with up to twice the starts and other random shakes. Of their 55 forms, 51 kept their energy within 0.05 eV. The other four differed by 0.3 to 0.5 eV (20 to 35% of r²SCAN's mean gap), two each way, so a search can miss a lower form. The two that fell were among the five traps beside F or Cl, so the level (+1/−1) may well be too high, there by 0.15 eV. In cells four times as large, relaxed again in r²SCAN at the lower cutoff and with no new search, 55 formation energies moved by 0.13 eV, and 39 levels by 0.12 (root mean squares; both about 9% of that gap). Those of charged added O, of two holes and of two trapped electrons moved by up to 0.5. At the same structures, 16 r²SCAN levels differed in VASP by 0.04 eV, and 47 formation energies by 0.08 (root mean squares; 3 and 6% of that gap). From each method's conduction edge, 27 two-electron levels of added O, and of N, F or Cl in an O's place, lay on average 0.60 eV higher in r²SCAN than in the RPA with G₀W₀'s edge, and 0.42 higher in HSE06 (20 and 14% of G₀W₀'s gap). DD-PBE0's and HISS's differed from the RPA's by 2 and 4% of it (root mean squares).", "lab_check": "No energy or level of this defect in an amorphous film was compared with a measurement, so those and their trends with composition are unchecked. In crystals, the enthalpies of making ZnF₂ and GaF₃ from their metals' oxides and F₂, with O₂ given off, were compared with measured ones, at 298 K and with r²SCAN's harmonic modes. HSE06's were 2.5% off (0.05 eV for each F; a root mean square), within our bar of 0.2 eV, r²SCAN's and DD-PBE0's 3%, and HISS's 6%. In crystalline In₂O₃ and ZnO, r²SCAN's search found no form that traps further electrons. That agrees with measured films of In₂O₃ and (Mg,Zn)O, in which F is a shallow donor, though most of their F gives no carrier. HSE06's gap of amorphous InGaZnO₄ is 21% under measured ones, and DD-PBE0's and HISS's are 8 to 9% over.", "cell": {"atoms": "In30 Ga6 Zn36 O90", "side_Å": 12.78, "film's_density_g/cm³": 6.14}, "site": "cell 5, site 148 (In2Zn2), an O that was chosen at random, apart from its cell's others", "that_O_in_the_perfect_film": {"its_metals_(and_how_many_O_each_has)": "Zn at 1.97 Å (4 O), In at 2.05 Å (4 O), In at 2.12 Å (5 O), Zn at 2.33 Å (5 O)", "Bader_charge_e": -1.26, "electron's_potential_energy_over_the_mean_at_O_eV": -0.22, "atoms_within_3.5_Å_of_it_xyz": "O 0.00 0.00 0.00; Zn 0.43 1.91 0.23; In -1.67 -0.53 -1.06; In 1.82 -1.00 -0.45; Zn 0.29 -0.55 2.24; O 2.11 -0.23 1.50; O 0.50 2.25 -1.87; O -1.59 -0.15 2.51; O 0.93 -2.86 -0.48; O 1.80 -0.47 -2.53; O -1.24 2.90 0.43; O -3.23 0.36 0.02; O 2.08 2.69 0.79"}, "cell's_gap_eV": {"r²SCAN": 1.11, "HSE06": 2.16, "DD-PBE0": 2.91, "HISS": 3.03, "HSE06, relaxed": 2.22}, "calculated_static_permittivity_in_the_correction": 13.6, "charges": [{"charge": "+1", "starting_structures": "35", "it_is": "a fluoride ion", "its_anions": [{"atom": "F", "its_metals_(and_how_many_O_each_has)": "Zn at 2.04 Å (4 O), In at 2.22 Å (4 O), In at 2.28 Å (4 O)", "Bader_charge_e": -0.79}], "from_the_chosen_site_Å": 0.27, "film's_change": {"furthest_move": "Zn by 1.70 Å", "move_over_0.5_Å": "5 Zn, 4 In and 8 O", "bonds_broken": "4 In–O and 5 Zn–O", "bonds_made": "6 In–O, 1 Ga–O and 7 Zn–O"}, "atoms_within_3.5_Å_xyz": "F 0.00 0.00 0.00; Zn 0.43 1.90 0.63; In -1.84 -0.38 -1.19; In 2.01 -1.03 -0.28; O 2.28 -0.26 1.56; O 0.58 2.22 -1.60; O -0.73 0.02 -2.82; O 1.03 -2.85 -0.18; O 2.00 -0.54 -2.30; O -3.09 0.42 0.30; Ga 0.99 0.93 -2.89; O -1.25 2.88 0.63; O -1.46 -0.43 2.82; O -2.08 -2.41 -0.88; O 2.17 2.57 0.86", "its_own_atoms'_wavenumbers_cm⁻¹": [337, 293, 206], "formation_energy_eV": {"r²SCAN": -1.61, "HSE06": -1.38, "DD-PBE0": -1.04, "HISS": -0.82, "HSE06, relaxed": -1.35}, "of_which_the_images'_correction_in_r²SCAN_eV": 0.09, "to_add_for_a_free_energy_eV": {"against": "1 bar of F₂ and 0.2 bar of O₂"}}, {"charge": "−1", "starting_structures": "43, of which 31 shared their charge with a band, or had no bond to hold it", "it_is": "a fluoride ion, with two electrons trapped near it", "its_anions": [{"atom": "F", "its_metals_(and_how_many_O_each_has)": "Zn at 2.03 Å (3 O), In at 2.26 Å (4 O), In at 2.38 Å (3 O)", "Bader_charge_e": -0.81}], "trapped_electrons": {"of_the_highest_filled_level": "In with 3 O has 23% (and gains 0.72 e), Zn with 4 O has 11% (and gains 0.22 e)", "closest_of_those_metals": "In–Zn at 2.79 Å, against 3.53 in the perfect film"}, "from_the_chosen_site_Å": 0.24, "film's_change": {"furthest_move": "O by 2.26 Å", "move_over_0.5_Å": "4 O, 5 Zn, 1 In and 1 Ga", "bonds_broken": "4 In–O, 1 Ga–O and 3 Zn–O", "bonds_made": "4 In–O, 1 Ga–O and 4 Zn–O"}, "atoms_within_3.5_Å_xyz": "F 0.00 0.00 0.00; Zn 0.38 1.92 0.54; In 2.00 -1.06 -0.15; In -1.90 -1.01 -1.00; O 1.97 -0.33 1.77; O 0.45 2.24 -1.55; Ga 0.62 0.79 -2.67; O -1.05 -0.06 -2.67; O 1.87 -0.49 -2.15; O 1.06 -2.87 -0.02; O -3.12 0.34 0.29; Zn 0.34 -0.82 3.03; O -1.50 -0.30 2.80; O -1.26 2.92 0.68; O 2.07 2.55 1.03", "its_own_atoms'_wavenumbers_cm⁻¹": [308, 285, 199], "trapped_electrons'_Kohn–Sham_level_from_the_conduction_edge_eV": {"r²SCAN": 0.06, "HSE06": -0.45, "DD-PBE0": -1.13, "HISS": -0.87, "HSE06, relaxed": -0.55}, "formation_energy_eV": {"r²SCAN": 1.36, "HSE06": 1.29, "DD-PBE0": 0.99, "HISS": 1.35, "HSE06, relaxed": 1.23}, "of_which_the_images'_correction_in_r²SCAN_eV": 0.07, "to_add_for_a_free_energy_eV": {"against": "1 bar of F₂ and 0.2 bar of O₂"}}], "between_the_charges'_forms_in_r²SCAN_Å": {"+1 and −1": 0.1}, "levels_from_the_conduction_edge_eV": {"(+1/−1)": {"r²SCAN": 1.48, "HSE06": 1.34, "DD-PBE0": 1.02, "HISS": 1.09, "HSE06, relaxed": 1.29}}, "stablest_of_these_charges_at_the_conduction_edge,_before_any_hop": {"r²SCAN": "+1", "HSE06": "+1", "DD-PBE0": "+1", "HISS": "+1", "HSE06, relaxed": "+1"}, "those_methods_agree_on_it": true, "formation_energy_of_this_site's_bare_vacancy,_before_any_settling_elsewhere,_by_charge_eV": {"+2": {"r²SCAN": 2.49, "HSE06": 2.59, "DD-PBE0": 3.27, "HISS": 3.7, "HSE06, relaxed": 2.66}, "0": {"r²SCAN": 3.0, "HSE06": 2.83, "DD-PBE0": 2.86, "HISS": 3.3, "HSE06, relaxed": 2.83}}, "energy_of_filling_it_from_½F₂,_with_electrons_at_the_conduction_edge_eV": {"from charge 0 to +1": {"r²SCAN": -4.61, "HSE06": -4.22, "DD-PBE0": -3.9, "HISS": -4.12, "HSE06, relaxed": -4.18}, "from charge +2 to +1": {"r²SCAN": -4.09, "HSE06": -3.97, "DD-PBE0": -4.31, "HISS": -4.52, "HSE06, relaxed": -4.01}}, "if_it_parts_into_that_vacancy_and_a_distant_ion": {"added_ions_compared_in_this_cell": 2, "formation_energy_of_the_lowest_at_−1_eV": {"r²SCAN": -3.3, "HSE06": -3.41, "DD-PBE0": -3.76, "HISS": -4.28, "HSE06, relaxed": -3.44}, "its_sum_with_the_neutral_vacancy's_eV": {"r²SCAN": -0.3, "HSE06": -0.57, "DD-PBE0": -0.9, "HISS": -0.98, "HSE06, relaxed": -0.61}, "that_sum_over_the_searched_form_at_−1_eV": {"r²SCAN": -1.66, "HSE06": -1.87, "DD-PBE0": -1.9, "HISS": -2.33, "HSE06, relaxed": -1.84}, "level_(+1/−1)_with_that_sum,_from_the_conduction_edge_eV": {"r²SCAN": 0.65, "HSE06": 0.41, "DD-PBE0": 0.07, "HISS": -0.08, "HSE06, relaxed": 0.37}}, "notes": ["At charge +1, this is the form into which it settled while its hops were searched, 0.15 eV under the first search's lowest in r²SCAN. ", "At charge +1, the film doesn't go back once the defect is undone, but in r²SCAN stays 0.33 eV over where it began.", "At charge −1, in r²SCAN, the highest filled level lies over the conduction edge or within 0.3 eV of it, so in a larger cell the band may take its electrons.", "At charge −1, the film doesn't go back once the defect is undone, but in r²SCAN stays 1.47 eV over where it began.", "In r²SCAN, HSE06, DD-PBE0, HISS and relaxed HSE06 it's a shallow donor here, unless the ion can leave its site behind, and this form at −1 is at most metastable."], "note_on_the_runs": "A run of rough relaxations has up to four, with the time of all and the steps of the longest.", "run_times": ["rough r²SCAN relaxations of a search, in our DFT code, 45 runs (162 atoms): 126 to 3,449 s each on 4 vCPUs (AMD EPYC, AMD EPYC 9755, Intel Xeon).", "relaxations with a learned potential, and not DFT (162 atoms): 6 s on one shared H100.", "r²SCAN relaxation and single point, in our DFT code, 6 runs (162 atoms): 225 to 416 s each on 8 vCPUs (AMD EPYC, AMD EPYC 9755).", "single points in HSE06, DD-PBE0, HISS, with the search for lower states, in our DFT code, 3 runs (162 atoms): 38 to 81 s each on one H100.", "HSE06 relaxation and single point, in our DFT code, 3 runs (162 atoms): 22 to 25 s each on one H100.", "r²SCAN force constants by finite differences, in our DFT code, 4 runs (162 atoms): 160 to 412 s each on 8 vCPUs (AMD EPYC, AMD EPYC 9755).", "the molecule F₂ in each method, with its modes, in our DFT code (2 atoms): 209 s on 8 vCPUs (AMD EPYC 9755).", "the molecule O₂ in each method, in our DFT code (2 atoms): 66 s on one H200.", "rough r²SCAN relaxations of a search, in our DFT code (162 atoms): 46 s on 8 vCPUs (AMD EPYC).", "r²SCAN relaxation and single point, in our DFT code (162 atoms): 17 s on one H200.", "single points in HSE06, DD-PBE0, HISS, with the search for lower states, in our DFT code (162 atoms): 48 s on one H200.", "HSE06 relaxation and single point, in our DFT code (162 atoms): 26 s on one H200.", "single points in r²SCAN, HSE06, DD-PBE0, HISS, with the search for lower states, in our DFT code (162 atoms): 128 s on one H200.", "single points in HSE06, with the search for lower states, in our DFT code (162 atoms): 34 s on one H200."]}